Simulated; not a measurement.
{"formula": "TaNbAl2", "space_group": "P4/mmm", "property": "electric field gradients and quadrupole couplings", "method": {"name": "r²SCAN", "program": "dft", "known_error": "In our tests on 74 crystals, 83 quadrupole couplings of various elements lay typically 10% from the measured ones, and within 25% four times in five, though small ones can be far off."}, "notes": ["The gradients are for atoms at rest. Vzz is the tensor's principal value of largest size. A coupling is the size of eQVzz/h, for the isotope's tabulated quadrupole moment Q (Stone, IAEA, INDC(NDS)-0833, 2021).", "Spin–orbit coupling is left out, which can move the gradients at and beside Ta. In our tests it moved some heavy elements' by next to nothing, and Bi's in Bi₂Se₃ by over half."], "caution": "Some of these results are doubtful; see the notes after them.", "values": {"sites": {"Ta": {"Vzz_1e21_V_per_m2": 15.7, "asymmetry": 0.0, "isotope": "181Ta", "quadrupole_coupling_size_MHz": 1207, "highest_NQR_line_MHz": 259}, "Nb": {"Vzz_1e21_V_per_m2": 5.86, "asymmetry": 0.0, "isotope": "93Nb", "quadrupole_coupling_size_MHz": 45.4, "highest_NQR_line_MHz": 7.56}, "Al": {"Vzz_1e21_V_per_m2": -2.56, "asymmetry": 0.04, "Vzz_axis": "along c", "isotope": "27Al", "quadrupole_coupling_size_MHz": 9.08, "highest_NQR_line_MHz": 2.72}}}, "structure": {"cell": {"a": 3.992, "c": 4.173}, "sites": [["Ta", "1a", 0, 0, 0], ["Nb", "1c", 0.5, 0.5, 0], ["Al", "2e", 0, 0.5, 0.5]], "relaxed_in": "r²SCAN", "starting_structure": "a calculated one from the Alexandria database"}, "ground_state": {"method": "r²SCAN", "program": "dft", "energy_above_hull_meV_per_atom": 75, "magnetic_order": "none"}, "notes_on_the_results": {"notes": ["By Löwdin's projections, Al's p orbital along the axis of Vzz holds 0.90 electrons, and the two across it 0.71 each on average. These counts move charge from anions to cations, so they compare only between sites with like neighbours, and to about 0.03 electron. In our tests an imbalance of under 0.2 electron followed the gradient poorly.", "At Ta and Nb, a coarser mesh of k-points may change the gradient by up to a quarter, or by 0.04 × 10²¹ V/m² where it is small."]}, "run_times": {"this_property": ["r²SCAN single point with electric field gradients (4 atoms, 14,896 k-points): 12 s on 16 vCPUs (Intel Xeon).", "r²SCAN single point with electric field gradients (4 atoms, 5,850 k-points): 9 s on 4 vCPUs (AMD EPYC).", "r²SCAN single point (4 atoms, 3,136 k-points): 7 s on 4 vCPUs (AMD EPYC).", "Together these used 4.3 vCPU-minutes."]}}